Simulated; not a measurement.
{"formula": "C12H12Ag2N8Zn", "space_group": "P-42_1c", "property": "spin–orbit splittings at the band edges", "method": {"name": "r²SCAN with spin–orbit coupling", "program": "dft", "known_error": "In our tests on 11 semiconductors with no atom heavier than tellurium, r²SCAN's split-off energies were typically 5% under the measured ones (in Carrier and Wei, arXiv:cond-mat/0403409), while its gaps are usually too narrow, and its spin splittings have had only one test against measurement (Sakano et al., arXiv:1205.3005)."}, "notes": ["The bands, and so the gap, were made self-consistent with spin–orbit coupling, with no atom moved.", "The remaining notes are on the crystal's structure and ground state.", "The gap in r²SCAN+rVV10 is typically 20 to 30% too narrow, by our tests."], "caution": "The crystal's structure or ground state is in some doubt; see the notes after the results.", "values": {"r²SCAN_gap_without_the_coupling_eV": 3.99, "r²SCAN_gap_with_the_coupling_eV": 3.96, "valence_top_at": "M", "conduction_bottom_at": "X", "valence_spin_splitting_meV": 0, "conduction_spin_splitting_meV": 0, "conduction_spin_splitting_coefficient_α_eV_Å": "under 0.05"}, "structure": {"cell": {"a": 11.285, "c": 5.966}, "sites": [["Ag", "4d", 0, 0.5, 0.1448], ["Zn", "2a", 0, 0, 0], ["C", "8e", 0.0163, 0.245, 0.8123], ["C", "8e", 0.1258, 0.8533, 0.656], ["C", "8e", 0.1218, 0.7427, 0.5613], ["N", "8e", -0.0381, 0.1397, 0.8149], ["N", "8e", 0.0311, 0.6807, 0.6614], ["H", "8e", 0.0724, 0.183, 0.3795], ["H", "8e", 0.091, 0.267, 0.9178], ["H", "8e", 0.1757, 0.7045, 0.4308]], "relaxed_in": "r²SCAN+rVV10", "starting_structure": "a measured one from the Crystallography Open Database"}, "ground_state": {"method": "r²SCAN+rVV10", "program": "dft", "energy_above_hull_meV_per_atom": 181, "magnetic_order": "none"}, "notes_on_the_results": {"notes": ["Without the coupling, neither edge is a threefold level that lies clear of the other bands, so no split-off energy is given.", "Spins at the valence edge: the band's two branches lie within 1 meV of each other. At M the level is fourfold, or nearly, so no one linear coefficient describes it.", "Spins at the conduction edge: the band's two branches lie within 1 meV of each other. Near X they have no splitting that is linear in k, or one with a coefficient under 0.05 eV Å. The fit gives about 0.041, which is too small to be resolved here.", "The remaining notes are on the crystal's structure and ground state.", "The crystal's relaxation moved far from the starting structure.", "Its volume ends 6% smaller than in the measured structure from which it began."]}, "run_times": {"this_property": ["r²SCAN single point (70 atoms, 12 k-points): 24 s on 4 vCPUs (AMD EPYC).", "r²SCAN single point (70 atoms, 72 k-points): 22 s on 16 vCPUs (AMD EPYC).", "r²SCAN single point with band energies, 2 runs (70 atoms, 12 k-points): 30 s (bands at 25 k-points) and 32 s (bands at 35 k-points) on 16 vCPUs (AMD EPYC).", "r²SCAN+SOC single point with band energies (70 atoms, 12 k-points, with a search for the band edges over many further k-points): 2.6 min on 16 vCPUs (AMD EPYC).", "Together these used 65 vCPU-minutes."]}}